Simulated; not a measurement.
{"film": "amorphous InGaZnO₄ of low density (5.53 g/cm³)", "defect": "one added H", "method": "Plane-wave PAW DFT in VASP 6.6.1, with the potentials In_d, Ga_d_GW, Zn, O and H, at 450 eV, in a periodic amorphous cell of about 72 metal atoms, made self-consistent at the one k-point (¼, ¼, ¼). Each run begins with a rough one in PBEsol, which in a charged cell gives a BRMIX warning, as it starts from neutral atoms. Every run is a single point at a structure that r²SCAN relaxed in our DFT code, in a cell that a learned potential had quenched. A defect's structure is a minimum from a search about one site. It needn't be the lowest there, nor its charge the stable one. The cell has one defect for about 100 O, and a uniform background cancels any charge. Its O are matched to the perfect film's by the least movement, which also names any vacant site, and a distance from the defect is from the nearest of that site and its H. The O K edge is the absorption of X-rays by one O's 1s electron, in the dipole approximation, as the mean of three polarisations. The cell is made self-consistent, without spin, with a whole 1s electron or half of one taken from that O and from the cell, in the meta-GGA r²SCAN or LAK. With that density held, the empty levels are found at four special k-points. A line's energy is its level, plus the cost in total energy of the whole hole in the same functional, plus one constant for each method, which puts crystalline ZnO's highest peak at 537.6 eV, the median of seven published spectra, which span 1.1 eV. Lines are Gaussians, 1 eV wide at half height, and there are no vibrations or excitations of a second electron. Everything is for 528 to 548 eV. The edge is where the cross-section first reaches 0.25 Mb, the mean energy is weighted by it, and a peak is a maximum that stands out by 3% of the highest. An initial-state shift is the depth of r²SCAN's 1s level with no hole, less the mean in the perfect cell. For that, the levels of the half of the atoms that lie furthest from the defect are aligned with the perfect cell's. The O is the hydroxyl's, or at a vacancy the one within 4 Å whose level the vacancy changes most, up or down. It's compared with the O at the same site of the perfect film. A film's spectrum would be the mean over all its O. The initial-state shifts aren't corrected for the charged defect's periodic images or background. In, Ga and Zn count as bonded to O within 2.65, 2.35 and 2.5 Å, and to H within 2.45, 2.2 and 2.25, and H to O within 1.3.", "film's_making": "The film is modelled by 8 cubic, periodic and stoichiometric cells of 168 atoms, with no surface and no hydrogen of their own. A learned potential cooled each from a melt, at 10 K/ps from 1,900 to 700 K, in a swollen box that it then released, which left it less dense, with wider voids. r²SCAN relaxed the cells to zero pressure, though a cube keeps a shear stress of about 1 GPa, and aged them: it put a vacancy (neutral, and +2) or a proton at each O, or a hydride beside each metal atom, relaxed, undid that and relaxed again, and kept any form that was over 0.04 eV lower with no O–O or metal–metal bond. A wider search can still find lower ones. A sputtered or ALD film isn't made so, and its structure may differ.", "known_errors": "At three sites in r²SCAN with a whole hole, a 3×3×3 mesh in place of the four k-points changed the cross-section by 1% on average, and moved the edge and peaks by at most 0.1 eV, though a faint peak can come or go. No larger cell was tried, and no second code has repeated a spectrum.", "lab_check": "Six measured peaks of crystalline β-Ga₂O₃, In₂O₃ and Mg(OH)₂ were compared with our nearest ones. On the scale that we had fixed beforehand, from the highest peaks of ZnO and MgO, r²SCAN's with a whole hole were 1.0 eV off on average, or 30% of the peaks' spacing, which misses our bar of 15%. That matched different peaks of MgO, so after seeing the spectra we set the scale here on ZnO alone. On it the miss is 0.5 eV (15%) with a whole hole in either functional, which is no fresh test. Half a hole does as well on the oxides, but gives no separate first peak in the hydroxide. The heights weren't checked, and we found no measured spectrum of a film like these or of a defect.", "series": "O K edges: added H atoms in amorphous InGaZnO₄ of low density (5.53 g/cm³)", "cell": {"name": "cell 4, site 130, from a later search", "atoms_with_no_defect": "In24 Ga24 Zn24 O96", "side_Å": 13.16, "film's_density_g/cm³": 5.53}, "charge": "+1", "hydrogen_is": "a hydroxyl", "atoms_within_4_Å_of_the_defect_or_described_below,_by_their_numbers_in_this_cell,_xyz_in_Å": "H 168: 0.00 0.00 0.00; O 76: -0.58 0.53 0.57; O 144: -1.29 -0.46 -1.97; In 5: -2.51 0.04 -0.34; O 116: 0.42 -2.55 -0.20; In 15: 0.34 2.32 1.14; O 138: -2.10 -1.98 0.02; Ga 45: -0.90 -2.26 -1.57; In 21: -0.77 -2.72 1.56; O 92: 1.30 -1.77 2.44; O 79: 0.83 1.41 2.98; In 3: 2.35 -2.46 0.63; O 151: 2.27 2.60 0.46; O 167: -0.67 3.54 -0.21; O 159: 1.14 2.61 -2.37; In 0: 0.19 -0.43 3.71; O 126: -3.45 0.35 1.54; Ga 29: 2.64 2.39 -1.33; O 134: 3.68 -1.07 0.02; O 164: -1.35 -1.67 3.27; O 102: 0.39 -2.53 -2.98; Ga 25: -0.50 3.37 -2.04", "O": "atom 76", "is": "a hydroxyl's O", "neighbours_(and_how_many_O_each_metal_has)": "In at 2.09 Å (5 O), In at 2.18 Å (5 O); H at 0.968 Å", "from_the_defect_Å": 0.97, "in_the_perfect_film": "In at 2.01 Å (5 O), In at 2.08 Å (5 O), In at 2.59 Å (6 O)", "moved_from_there_Å": 0.61, "initial-state_shift_in_r²SCAN_eV": 0.93, "of_which_the_change_from_the_perfect_film_eV": 1.57, "absorption_in_the_perfect_film": {"cross-section_in_Mb_at_every_0.5_eV_from_528_eV": {"r²SCAN, whole hole": "0.00 0.00 0.01 0.05 0.15 0.27 0.45 0.69 0.89 0.86 0.69 0.55 0.46 0.51 0.58 0.56 0.55 0.54 0.52 0.56 0.60 0.61 0.66 0.63 0.49 0.42 0.43 0.43 0.44 0.42 0.35 0.33 0.35 0.36 0.37 0.40 0.42 0.39 0.37 0.39 0.43", "r²SCAN, half a hole": "0.00 0.00 0.02 0.08 0.17 0.29 0.48 0.75 0.96 0.99 0.87 0.69 0.61 0.64 0.66 0.68 0.67 0.61 0.61 0.64 0.66 0.74 0.82 0.72 0.59 0.54 0.53 0.54 0.53 0.45 0.42 0.43 0.42 0.41 0.45 0.48 0.43 0.40 0.41 0.45 0.47", "LAK, whole hole": "0.00 0.00 0.01 0.08 0.19 0.30 0.48 0.72 0.87 0.78 0.65 0.53 0.46 0.53 0.56 0.54 0.54 0.51 0.51 0.55 0.57 0.58 0.63 0.60 0.47 0.40 0.40 0.41 0.42 0.41 0.34 0.33 0.35 0.37 0.37 0.41 0.41 0.37 0.37 0.39 0.41"}, "peaks_in_eV_(and_Mb)": {"r²SCAN, whole hole": "532.2 (0.91), 535.1 (0.58), 539.1 (0.67), 545.9 (0.42)", "r²SCAN, half a hole": "532.3 (1.00), 535.7 (0.69), 539.0 (0.82), 545.4 (0.48)", "LAK, whole hole": "532.0 (0.87), 534.9 (0.56), 539.1 (0.64), 542.1 (0.43), 545.8 (0.42)"}, "edge_eV": {"r²SCAN, whole hole": 530.42, "r²SCAN, half a hole": 530.35, "LAK, whole hole": 530.29}, "mean_energy_eV": {"r²SCAN, whole hole": 538.17, "r²SCAN, half a hole": 538.15, "LAK, whole hole": 538.13}}, "absorption_with_the_defect": {"cross-section_in_Mb_at_every_0.5_eV_from_528_eV": {"r²SCAN, whole hole": "0.00 0.00 0.00 0.00 0.00 0.00 0.00 0.00 0.03 0.10 0.21 0.43 0.77 1.10 1.26 1.33 1.24 0.87 0.70 0.65 0.67 0.75 0.73 0.60 0.50 0.52 0.55 0.57 0.59 0.57 0.56 0.55 0.48 0.42 0.40 0.38 0.36 0.35 0.36 0.39 0.43", "r²SCAN, half a hole": "0.00 0.00 0.00 0.00 0.00 0.00 0.00 0.01 0.03 0.08 0.18 0.31 0.49 0.66 0.77 0.90 1.04 1.13 0.96 0.79 0.82 0.90 0.91 0.82 0.72 0.67 0.70 0.75 0.75 0.74 0.77 0.70 0.58 0.52 0.48 0.45 0.42 0.40 0.42 0.47 0.49", "LAK, whole hole": "0.00 0.00 0.00 0.00 0.00 0.00 0.00 0.01 0.05 0.16 0.26 0.50 0.87 1.15 1.21 1.18 1.07 0.81 0.70 0.68 0.71 0.75 0.69 0.54 0.45 0.48 0.54 0.56 0.57 0.55 0.54 0.55 0.50 0.43 0.39 0.37 0.35 0.34 0.35 0.38 0.43"}, "peaks_in_eV_(and_Mb)": {"r²SCAN, whole hole": "535.6 (1.34), 538.7 (0.76), 541.9 (0.59)", "r²SCAN, half a hole": "536.4 (1.13), 538.8 (0.92), 543.0 (0.77)", "LAK, whole hole": "534.9 (1.22), 538.5 (0.75), 541.9 (0.57)"}, "edge_eV": {"r²SCAN, whole hole": 533.12, "r²SCAN, half a hole": 533.29, "LAK, whole hole": 532.95}, "mean_energy_eV": {"r²SCAN, whole hole": 539.17, "r²SCAN, half a hole": 539.88, "LAK, whole hole": 539.11}}, "change_from_the_perfect_film_eV": {"edge": {"r²SCAN, whole hole": 2.71, "r²SCAN, half a hole": 2.93, "LAK, whole hole": 2.66}, "mean energy": {"r²SCAN, whole hole": 1.0, "r²SCAN, half a hole": 1.73, "LAK, whole hole": 0.98}}, "run_times": ["r²SCAN ground state, with core levels and field gradients, in VASP, 2 runs (168 to 169 atoms): 605 to 724 s each on 16 vCPUs (AMD EPYC).", "r²SCAN single point with a core hole, and its absorption at that density, in VASP, 2 runs (168 to 169 atoms): 2,052 to 2,275 s each on 16 vCPUs (Intel Xeon).", "r²SCAN single point with half a core hole, and its absorption at that density, in VASP, 2 runs (168 to 169 atoms): 1,786 to 3,423 s each on 16 vCPUs (AMD EPYC).", "LAK single point with a core hole, and its absorption at that density, in VASP, 2 runs (168 to 169 atoms): 2,124 to 2,372 s each on 16 vCPUs (Intel Xeon).", "LAK ground state, with core levels and field gradients, in VASP, 2 runs (168 to 169 atoms): 889 to 904 s each on 16 vCPUs (AMD EPYC)."]}